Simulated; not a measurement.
{"formula": "Ho4Rh7Ge6", "space_group": "Im-3m", "property": "phonon-limited electrical resistivity", "method": {"name": "Harmonic phonons and their coupling to the electrons by linear response in r²SCAN, without spin–orbit coupling, and then the Boltzmann equation, whose result our own script scales to the converged plasma energy", "program": "our DFT code", "known_error": "In our tests it gave 0.35 to 1.6 times the measured resistivities of 37 compounds, and typically 0.85 times, but no crystal in those tests has 4f moments."}, "notes": ["The mesh of phonons stands for a supercell 14 Å wide. The electrons' smearing of 0.4 eV, with which the phonons were calculated, can hide a weak charge-density wave. For the sums over the Fermi surface, the phonons and their coupling were interpolated onto a much denser mesh.", "The wire is a square one along an edge of the cubic cell, whose walls scatter every electron diffusely. Wires in other directions may differ: in our two tests on cubic metals, they gave up to 7% more in NiAl, and about twice as much in ReO₃.", "The mean free path isn't scaled to the converged plasma energy, and its convergence with the mesh for the Fermi surface wasn't checked. With an eighth of the points on the mesh for the Fermi surface, the resistivity comes out within 1%, and the wire's differs by under 1%. The full mesh's density of states is within 3% of the converged one. The phonons' own mesh wasn't refined.", "In our tests on 20 superconductors, λ in r²SCAN was typically 1.5 times the value inferred from experiment.", "The remaining notes are on the crystal's structure and ground state.", "Ho is calculated as trivalent, with its 4f electrons held in the core, so their moment and levels are left out. Its PAW file is pslibrary's, regenerated with an added f projector that was set by agreement with VASP."], "caution": "Some of these results are doubtful; see the notes after them.", "values": {"resistivity_300K_microohm_cm": 51, "resistivity_rise_300K_percent_per_K": 0.36, "resistivity_77K_microohm_cm": 8.1, "resistivity_of_8nm_wire_along_best_of_three_axes_300K_microohm_cm": 72, "current_weighted_mean_free_path_300K_nm": 5.0, "drude_lifetime_300K_fs": 12, "electronic_thermal_conductivity_by_wiedemann_franz_300K_W_per_m_K": 14, "plasma_energy_eV": 2.9, "root_mean_square_fermi_speed_1e6_m_per_s": 0.31, "states_of_both_spins_at_fermi_level_per_eV_per_atom": 0.54, "electron_phonon_coupling_lambda": 0.36, "transport_electron_phonon_coupling": 0.38, "phonon_energy_below_which_half_of_the_transport_coupling_lies_meV": 17, "phonon_energy_below_which_half_of_the_resistivity_at_77K_lies_meV": 13}, "structure": {"cell": {"a": 8.318}, "sites": [["Ho", "8c", 0.25, 0.25, 0.25], ["Rh", "2a", 0, 0, 0], ["Rh", "12d", 0.25, 0, 0.5], ["Ge", "12e", 0.3217, 0, 0]], "relaxed_in": "r²SCAN", "starting_structure": "a calculated one from the Open Quantum Materials Database"}, "ground_state": {"method": "r²SCAN", "program": "our DFT code", "energy_above_hull_meV_per_atom": 0, "magnetic_order_without_4f_moments": "none"}, "notes_on_the_results": {"notes": ["The density of states is averaged over much less than 0.1 eV, and a mean over that range differs from it.", "In μΩ cm, the resistivity is 1207 times the transport coupling, λ_tr, over the square of the plasma energy in eV, times 0.96 for how fully 300 K excites the phonons, and times 0.96 for the rest: the current favours the states that scatter least, and the bands change within kT of the Fermi level. The rise with temperature and the value at 77 K are by Ziman's formula, which at 77 K lay 10 to 80% above the full Boltzmann equation in our tests.", "The Fermi level lies on a narrow peak, where the density of states is 28% above its mean over about 0.2 eV either way. The smeared phonons don't feel that peak, and scattering would wash it out, so λ may be too high. The 4f moments of Ho, which would scatter the carriers too, are left out."]}, "run_times": {"this_property": ["Our DFT code, r²SCAN single point, 2 runs (17 atoms): 11 s (32 k-points) and 17 s (7×7×7 k-mesh) on 4 vCPUs (Intel Xeon).", "Our DFT code, r²SCAN relaxation (17 atoms, 5×5×5 k-mesh, 2 steps): 9 s on 16 vCPUs (Intel Xeon).", "Our DFT code, r²SCAN DFPT electron–phonon coupling with its ground state, Boltzmann resistivity and Eliashberg equations (17 atoms, 4×4×4 k-mesh, 2×2×2 q-mesh, 12×12×12 fine k- and q-mesh): 13 min on 60 vCPUs (Intel Xeon).", "Together these used 13 vCPU-hours."]}}